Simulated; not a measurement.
{"formula": "Cs2LiCrH6", "space_group": "P-3m1", "property": "refractive index and optical absorption", "method": {"name": "r²SCAN by independent particles, moved to HSE06's gap, without excitons, local fields, phonons or spin–orbit coupling", "program": "dft", "known_error": "We have no test on magnets, and in our tests on 54 other crystals with direct gaps over 1.2 eV, it missed the refractive index measured below the gap by 3% on average."}, "notes": ["In a magnet one shift for all transitions is crude, and those within an ion's own shell, which colour many such crystals, are missing.", "HSE06 can open a false gap in a magnetic chalcogenide, pnictide or intermetallic compound of V, Cr, Fe, Co or Ni that is really a metal, or make a real gap far too wide: in one of our tests three times the measured one.", "The onsets share the error of HSE06's gap. In our tests on 44 magnetic insulators of 3d metals, HSE06 missed the measured gap, mostly an edge of absorption, by 0.7 eV on average, and was usually too wide.", "The remaining notes are on the crystal's structure and ground state.", "r²SCAN can choose the wrong magnetic order, or give one to a crystal that really has none."], "caution": "Some of these results are doubtful; see the notes after them.", "structure": {"cell": {"a": 6.257, "c": 5.012}, "sites": [["Cs", "2d", "1/3", "2/3", 0.2352], ["Li", "1a", 0, 0, 0], ["Cr", "1b", 0, 0, 0.5], ["H", "6i", 0.1274, 0.8726, 0.7139]], "relaxed_in": "r²SCAN", "starting_structure": "a guess, made by putting other elements into another crystal's structure, and relaxing or resizing it with learned potentials"}, "values": {"refractive_index_at_long_wavelengths": 1.71, "electronic_permittivity": 2.92, "refractive_index_at_589_nm": 1.74, "refractive_index_at_589_nm_by_polarisation": {"across c": 1.74, "along c": 1.76}, "birefringence_at_long_wavelengths": 0.02, "birefringence_at_589_nm": 0.024, "abbe_number": 30, "onset_of_direct_absorption_at_1_per_μm_eV": 5.48, "onset_above_band_gap_eV": 0.69, "onset_of_direct_absorption_at_10_per_μm_eV": 5.73, "direct_absorption_at_589_nm_per_μm": 0, "efficiency_of_an_ideal_solar_cell_0.5_μm_thick_by_direct_absorption_percent": 0.0}, "ground_state": {"method": "r²SCAN", "program": "dft", "energy_above_hull_meV_per_atom": 0, "magnetic_order": "antiferromagnetic"}, "notes_on_the_results": {"notes": ["Every transition is moved up by 1.45 eV, which makes the least direct gap 4.80 eV, as in HSE06. That is also its band gap, to within 0.02 eV.", "The transition across r²SCAN's least direct gap is forbidden or nearly so: its Kane energy 2|p|²/m is under 0.01 eV. The first transition at that point whose mean Kane energy is 1 eV or more lies 1.42 eV higher.", "Direct absorption that is under 1 per μm, but can still matter in a thick piece, begins at the least direct gap of 4.80 eV.", "Some polarisation reaches 1 per μm at 5.04 eV, and at 5.67 eV all of them do, a spread of 0.63 eV. By axis, it is first reached at 5.07 eV across c and 5.46 eV along c. In between, the strongest absorption falls back to 0.92 per μm, at 5.36 eV.", "Up to 12 eV, the mean ε₂, smoothed by 0.1 eV, has peaks of 5.0 at 6.3 eV, 3.4 at 7.1 eV, 2.9 at 8.0 eV and 1.9 at 10.7 eV.", "The order of its spins splits polarisations that the given structure makes alike, so the spread of the onsets is unsure, and the birefringence may owe something to that order.", "The remaining notes are on the crystal's structure and ground state.", "Without a U, the gap in r²SCAN of a compound with moments on an open d shell can be several times too narrow."]}, "run_times": {"this_property": ["HSE06 single point with band energies (20 atoms, 18 k-points, bands at 6 k-points, spin-polarised): 34 s on 16 vCPUs (AMD EPYC).", "r²SCAN single point with independent-particle optics (20 atoms, 144 k-points, 120 bands, k·p interpolation between the k-points, spin-polarised): 54 s on 16 vCPUs (AMD EPYC).", "r²SCAN single point with independent-particle optics (20 atoms, 144 k-points, 1 k-point for the optics, 44 empty bands, spin-polarised): 21 s on 16 vCPUs (AMD EPYC).", "Together these used 29 vCPU-minutes."]}}